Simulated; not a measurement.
{"formula": "AgAuV2S4", "space_group": "P-3m1", "property": "orbital make-up of the electronic states", "method": {"name": "r²SCAN, with Löwdin's projections of the states", "program": "our DFT code", "known_error": "In our tests on 61 crystals, our DFT code and VASP agreed within 0.05 eV on a centre and 1 point on a share nine times in ten, but another choice of orbitals often changes a share by 10 to 60% of itself, and typically moves a centre by 0.1 eV, or by 0.3 for an early metal's d and 0.7 for a metal's p."}, "notes": ["Our DFT code projects the states on free atoms' orbitals, made orthogonal by Löwdin's method, and our own script averages over energy, so counts and shares are approximate.", "A shell's centre is the mean energy of the middle 80% of its filled states, over all its element's atoms, and its marks are the means around their 10% and 90% points. Its count includes its share of the bonds, so a formally empty shell has one too.", "Energies are from the valence-band top, and states are counted down to −12 eV, or −17 for V 3d and S 3p. A shell may have gaps between its marks, so its centre is a mean and needn't be a level. Weight in a distant band can pull a mark far out, and the centre too.", "The shares of the highest filled and the lowest empty state are means over any states that are degenerate with them. Those within 0.3 eV can differ, since a flatter band nearby can outweigh that state.", "The rest of the states lies in shells that aren't named, such as most elements' outer s, or in no orbital, as between the atoms. Most metals' empty p shells aren't projected on, so their neighbours' counts and shares take in part of that weight.", "These states are calculated without spin–orbit coupling, which would split Au 5d.", "The remaining notes are on the crystal's structure and ground state.", "r²SCAN can choose the wrong magnetic order, or give one to a crystal that really has none."], "caution": "The crystal's structure or ground state is in some doubt; see the notes after the results.", "values": {"filled_shells": {"Ag 4d": {"electrons_per_atom": 9.8, "centre_eV": -4.75, "lower_mark_eV": -5.9, "upper_mark_eV": -3.4}, "Au 5d": {"electrons_per_atom": 9.6, "centre_eV": -3.97, "lower_mark_eV": -5.8, "upper_mark_eV": -2.3}, "V 3d": {"electrons_per_atom": 3.9, "centre_eV": -2.36, "lower_mark_eV": -6.8, "upper_mark_eV": -0.3}, "S 3p": {"electrons_per_atom": 4.5, "centre_eV": -4.26, "lower_mark_eV": -6.8, "upper_mark_eV": -2.2}}, "shares_within_0.3_eV_of_the_valence_band_top_percent": {"V 3d": 79, "S 3p": 12, "Au 5d": 1, "the rest": 7}, "shares_within_0.3_eV_of_the_conduction_band_bottom_percent": {"V 3d": 49, "S 3p": 15, "Au 5d": 2, "Ag 4d": 2, "the rest": 32}, "shares_of_the_highest_filled_state_percent": {"V 3d": 87, "S 3p": 10, "the rest": 3}, "shares_of_the_lowest_empty_state_percent": {"V 3d": 44, "S 3p": 15, "Au 5d": 3, "Ag 4d": 3, "the rest": 34}}, "structure": {"cell": {"a": 3.25, "c": 15.154}, "sites": [["Ag", "1a", 0, 0, 0], ["Au", "1b", 0, 0, 0.5], ["V", "2d", "1/3", "2/3", 0.2524], ["S", "2c", 0, 0, 0.1581], ["S", "2c", 0, 0, 0.3465]], "relaxed_in": "r²SCAN", "starting_structure": "a calculated one from the Open Quantum Materials Database"}, "ground_state": {"method": "r²SCAN", "program": "our DFT code", "energy_above_hull_meV_per_atom": 4, "magnetic_order": "antiferromagnetic"}, "notes_on_the_results": {"notes": ["The remaining notes are on the crystal's structure and ground state.", "In its magnetic order, a distortion strains the crystal by up to 0.5% and shifts atoms by up to 0.04 Å, which is averaged out in the structure that is given.", "Calculated moments can open a gap as narrow as this crystal's in one that is really a metal, as r²SCAN's do in TaSe₂, though a real gap may also be wider."]}, "run_times": {"this_property": ["Our DFT code, r²SCAN single point with density of states (16 atoms, 135 k-points, 680-point k-mesh for the density of states, spin-polarised): 99 s on 16 vCPUs (AMD EPYC)."]}}